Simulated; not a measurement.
{"formula": "La4Cu3O4Se4", "space_group": "I-42m", "property": "orbital make-up of the electronic states", "method": {"name": "r²SCAN, with Löwdin's projections of the states", "program": "our DFT code", "known_error": "In our tests on 61 crystals, our DFT code and VASP agreed within 0.05 eV on a centre and 1 point on a share nine times in ten, but another choice of orbitals often changes a share by 10 to 60% of itself, and typically moves a centre by 0.1 eV, or by 0.3 for an early metal's d and 0.7 for a metal's p."}, "notes": ["Our DFT code projects the states on free atoms' orbitals, made orthogonal by Löwdin's method, and our own script averages over energy, so counts and shares are approximate.", "A shell's centre is the mean energy of the middle 80% of its filled states, over all its element's atoms, and its marks are the means around their 10% and 90% points. Its count includes its share of the bonds, so a formally empty shell has one too.", "What a shell has below the lowest energy that is counted, as in the 2s bands of N, O and F, is left out, so its count can be short.", "Energies are from the Fermi level, and states are counted down to −12 eV. A shell may have gaps between its marks, so its centre is a mean and needn't be a level. Weight in a distant band can pull a mark far out, and the centre too.", "Densities of states are of both spins, and are converged to about 5%, except beside narrow peaks and in dips. Those at the Fermi level are averaged over about 0.1 eV, so beside a steep edge they take in its tail.", "The rest of the states lies in shells that aren't named, such as most elements' outer s, or in no orbital, as between the atoms. Most metals' empty p shells aren't projected on, so their neighbours' counts and shares take in part of that weight.", "The d shell of La is wide enough to take in part of the neighbours' states, so its weight in the filled states and at the Fermi level can be too high.", "The f shell of La is empty in the free atom, so its count is mixed in from other states, and its weight in the filled states and at the Fermi level depends much on the projection.", "These states are calculated without spin–orbit coupling, which would split Se 4p.", "The remaining notes are on the crystal's structure and ground state.", "r²SCAN binds monovalent Cu in oxides too weakly against divalent Cu and the metal, by about 0.1 eV for each Cu atom in our test against measurement. So it makes Cu₂O unstable against CuO and Cu, though the real one is stable."], "values": {"filled_shells": {"La 5d": {"electrons_per_atom": 1.3, "centre_eV": -3.5, "lower_mark_eV": -4.5, "upper_mark_eV": -1.6}, "La 4f": {"electrons_per_atom": 0.2, "centre_eV": -2.58, "lower_mark_eV": -3.8, "upper_mark_eV": -0.6}, "Cu 3d": {"electrons_per_atom": 9.7, "centre_eV": -2.05, "lower_mark_eV": -3.5, "upper_mark_eV": -0.7}, "O 2p": {"electrons_per_atom": 4.7, "centre_eV": -3.17, "lower_mark_eV": -4.0, "upper_mark_eV": -2.2}, "Se 4p": {"electrons_per_atom": 4.8, "centre_eV": -2.8, "lower_mark_eV": -4.8, "upper_mark_eV": -0.4}}, "states_at_the_fermi_level_per_eV_per_atom": 0.35, "mean_states_per_eV_per_atom_in_ranges_from_the_fermi_level": {"−1.5 to 0 eV": 0.66, "−0.3 to 0 eV": 0.63, "0 to 0.3 eV": 0.22, "0 to 1.5 eV": 0.045}, "shares_at_the_fermi_level_percent": {"Se 4p": 52, "Cu 3d": 36, "O 2p": 4, "La 5d": 4, "La 4f": 2, "the rest": 3}, "states_at_the_fermi_level_per_eV_per_atom_of_its_element": {"La 5d": 0.047, "La 4f": 0.023, "Cu 3d": 0.63, "O 2p": 0.048, "Se 4p": 0.68}}, "structure": {"cell": {"a": 5.744, "c": 17.384}, "sites": [["La", "8i", 0.2481, 0.2481, 0.1791], ["Cu", "2a", 0, 0, 0], ["Cu", "4c", 0, 0.5, 0], ["O", "4d", 0, 0.5, 0.25], ["O", "4e", 0, 0, 0.2513], ["Se", "8i", 0.2503, 0.2503, 0.4198]], "relaxed_in": "r²SCAN", "starting_structure": "a calculated one, made by putting other elements into a structure from the Materials Project or the Crystallography Open Database and relaxing it with the learned potential PET-OMat"}, "ground_state": {"method": "r²SCAN", "program": "our DFT code", "energy_above_hull_meV_per_atom": 1, "magnetic_order": "none"}, "notes_on_the_results": {"notes": ["Within 1.5 eV of the Fermi level the density of states, per eV and atom and averaged over about 0.1 eV, is highest (0.88) at −1.05 eV. It stays above half of that from −1.38 to −0.08 eV. Within 1.5 eV of the Fermi level it is lowest (0.000) at +1.35 eV."]}, "run_times": {"this_property": ["Our DFT code, r²SCAN single point with density of states (15 atoms, 7×7×7 k-mesh, 12×12×12 k-mesh for the density of states): 69 s on 16 vCPUs (AMD EPYC)."]}}